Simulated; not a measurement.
{"series": "Capture at the (+2/+1) level of interstitials in wurtzite GaN", "what_changes": "the atom that is put in", "about": "These values are gathered from the members' own records, and the series may have further members that aren't given here. A pair of members is compared in the methods that have both. The methods disagree on it if two put it in opposite orders, each by more than any stated margin, and it's otherwise too close to tell if one is within that margin. Signs are counted likewise. A percentage is null where the mean size is within the margin. Agreement between methods doesn't show that they're right.", "quantities": [{"quantity": "the level above the valence band, in eV", "methods_and_checks": ["DFT, in supercells of 120 to 224 sites, with the screened hybrid HSE06, r²SCAN with 1/ε∞ of exact exchange (DD-r²SCAN), the middle-range hybrid HISS and plain r²SCAN. Each has its own band edges and its own curves, along the line between the two charges' minima. A small v is a vacancy. HSE06's levels passed their lab check, missing 55 measured ones, mostly in Si, Ge and GaN, by 0.13 eV on average (10% of the gap), while HISS's and r²SCAN's failed it. HSE06's differences within a host missed by 0.14 eV, nearly their own mean size, its only three in oxides were about 0.4 eV too shallow, and no gate oxide or silicon nitride was checked."], "members": [{"member": "N_i", "note": "It's outside the gap in r²SCAN.", "HSE06": 0.34, "DD-r²SCAN": 0.44}, {"member": "Fe_i", "HSE06": 1.81, "DD-r²SCAN": 2.03, "HISS": 2.14}, {"member": "Co_i", "HISS": 1.4, "r²SCAN": 0.48}, {"member": "Ni_i", "HSE06": 1.28, "DD-r²SCAN": 1.7, "HISS": 1.51}, {"member": "Ga_i", "note": "Its own record has further notes.", "HSE06": 2.03, "DD-r²SCAN": 2.29, "HISS": 2.38, "r²SCAN": 1.52}, {"member": "Mo_i", "note": "Its own record has further notes.", "HSE06": 2.42, "DD-r²SCAN": 2.69, "HISS": 2.86, "r²SCAN": 1.91}, {"member": "Ru_i", "note": "+1 is never the stable charge.", "HSE06": 2.62, "DD-r²SCAN": 2.77, "HISS": 2.97, "r²SCAN": 2.04}, {"member": "Rh_i", "HSE06": 1.48, "DD-r²SCAN": 1.56, "HISS": 1.73, "r²SCAN": 0.97}, {"member": "Ag_i", "note": "It's outside the gap in r²SCAN.", "DD-r²SCAN": 0.51, "HISS": 0.58, "r²SCAN": -0.14}, {"member": "Ir_i", "note": "+2 is never the stable charge.", "DD-r²SCAN": 1.18, "HISS": 1.29, "r²SCAN": 0.49}, {"member": "Pt_i", "note": "Its own record has further notes.", "HSE06": 0.74, "DD-r²SCAN": 0.86, "r²SCAN": 0.19}]}, {"quantity": "the mean of the two charges' relaxation energies, in eV", "methods_and_checks": ["DFT, in supercells of 120 to 224 sites, with the screened hybrid HSE06, r²SCAN with 1/ε∞ of exact exchange (DD-r²SCAN), the middle-range hybrid HISS and plain r²SCAN. Each has its own band edges and its own curves, along the line between the two charges' minima. A small v is a vacancy. These missed their lab check: 20 in HSE06, mostly in GaN, were too large by 0.17 eV on average (53% of their mean), as an offset and not a factor, though changes within a host were good to 28%."], "members": [{"member": "N_i", "note": "r²SCAN's rests on an extended curve.", "HISS": 1.17, "r²SCAN": 0.72}, {"member": "Fe_i", "HSE06": 0.66, "HISS": 0.72}, {"member": "Co_i", "HSE06": 0.61, "DD-r²SCAN": 0.63, "HISS": 0.66}, {"member": "Ni_i", "HSE06": 0.93, "DD-r²SCAN": 1.04}, {"member": "Ga_i", "note": "Its own record has further notes.", "HISS": 1.11}, {"member": "Mo_i", "note": "Its own record has further notes.", "HSE06": 0.66, "DD-r²SCAN": 0.7, "HISS": 0.72}, {"member": "Ru_i", "note": "+1 is never the stable charge. HSE06's and r²SCAN's rest on an extended curve."}, {"member": "Rh_i", "r²SCAN": 0.75}, {"member": "Ag_i", "note": "r²SCAN's rests on an extended curve.", "HSE06": 0.49, "DD-r²SCAN": 0.51, "HISS": 0.58, "r²SCAN": 0.39}, {"member": "Ir_i", "note": "+2 is never the stable charge.", "HSE06": 0.6, "DD-r²SCAN": 0.61, "HISS": 0.66}, {"member": "Pt_i", "note": "Its own record has further notes.", "DD-r²SCAN": 0.88, "HISS": 0.97, "r²SCAN": 0.76}]}, {"quantity": "the classical barrier to capturing an electron, in eV, where the level is in the gap and the curves give one under 2.5", "methods_and_checks": ["DFT, in supercells of 120 to 224 sites, with the screened hybrid HSE06, r²SCAN with 1/ε∞ of exact exchange (DD-r²SCAN), the middle-range hybrid HISS and plain r²SCAN. Each has its own band edges and its own curves, along the line between the two charges' minima. A small v is a vacancy. These missed their lab check: half of 16 in HSE06 were 0.12 to 2.3 eV where the measured activation energy is under 0.09, so a high one doesn't show that the real capture is slow."], "members": [{"member": "N_i", "note": "DD-r²SCAN's and HISS's rest on an extended curve."}, {"member": "Fe_i"}, {"member": "Co_i"}, {"member": "Ni_i", "note": "HISS's rests on an extended curve."}, {"member": "Ga_i", "note": "Its own record has further notes. r²SCAN's rests on an extended curve.", "HSE06": 0.08, "r²SCAN": 0.01}, {"member": "Mo_i", "note": "Its own record has further notes. HSE06's and DD-r²SCAN's rest on an extended curve.", "HSE06": 0.01, "DD-r²SCAN": 0.05, "r²SCAN": 0.01}, {"member": "Ru_i", "note": "+1 is never the stable charge. HSE06's, DD-r²SCAN's, HISS's and r²SCAN's rest on an extended curve.", "HSE06": 0.03, "DD-r²SCAN": 0.0, "HISS": 0.01, "r²SCAN": 0.07}, {"member": "Rh_i", "note": "HSE06's rests on an extended curve."}, {"member": "Ag_i", "note": "HSE06's is over 2.5."}, {"member": "Ir_i", "note": "+2 is never the stable charge."}, {"member": "Pt_i", "note": "Its own record has further notes. HSE06's is not found, as the level stops moving."}]}, {"quantity": "the classical barrier to capturing a hole, in eV, where the level is in the gap and the curves give one under 2.5", "methods_and_checks": ["DFT, in supercells of 120 to 224 sites, with the screened hybrid HSE06, r²SCAN with 1/ε∞ of exact exchange (DD-r²SCAN), the middle-range hybrid HISS and plain r²SCAN. Each has its own band edges and its own curves, along the line between the two charges' minima. A small v is a vacancy. These missed their lab check: half of 16 in HSE06 were 0.12 to 2.3 eV where the measured activation energy is under 0.09, so a high one doesn't show that the real capture is slow."], "members": [{"member": "N_i", "DD-r²SCAN": 0.07, "HISS": 0.07}, {"member": "Fe_i", "note": "HSE06's, DD-r²SCAN's and HISS's rest on an extended curve."}, {"member": "Co_i", "r²SCAN": 0.0}, {"member": "Ni_i", "HSE06": 0.03, "HISS": 0.08}, {"member": "Ga_i", "note": "Its own record has further notes."}, {"member": "Mo_i", "note": "Its own record has further notes. HSE06's is not found, as too few points count. r²SCAN's rests on an extended curve."}, {"member": "Ru_i", "note": "+1 is never the stable charge."}, {"member": "Rh_i", "note": "HSE06's, DD-r²SCAN's, HISS's and r²SCAN's rest on an extended curve.", "r²SCAN": 0.03}, {"member": "Ag_i", "HSE06": 0.03, "DD-r²SCAN": 0.0, "HISS": 0.0}, {"member": "Ir_i", "note": "+2 is never the stable charge.", "HSE06": 0.08, "r²SCAN": 0.0}, {"member": "Pt_i", "note": "Its own record has further notes.", "HSE06": 0.06, "DD-r²SCAN": 0.02, "HISS": 0.01}]}]}